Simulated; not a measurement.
{"formula": "CaNi2As2", "space_group": "I4/mmm", "property": "pair of antisites", "of": {"defect": "As and Ni on each other's sites", "charge": 0}, "method": {"name": "r²SCAN supercell, relaxed in a fixed cell", "program": "dft", "known_error": "It wasn't checked against measurement; in our tests larger cells changed it by up to 0.52 eV, and may change it by more where the two atoms aren't neighbours or leave their sites."}, "notes": ["Two nearby atoms of unlike elements, from among As, Ca and Ni, were exchanged in a supercell of 60 atoms that repeats every 9.9 Å, and all atoms were relaxed in the fixed cell."], "values": {"energy_to_exchange_two_nearby_atoms_eV": 2.25}, "structure": {"cell": {"a": 4.055, "c": 9.935}, "sites": [["Ca", "2a", 0, 0, 0], ["Ni", "4d", 0, 0.5, 0.25], ["As", "4e", 0, 0, 0.3678]], "relaxed_in": "r²SCAN", "starting_structure": "a calculated one from the Materials Project"}, "ground_state": {"method": "r²SCAN", "program": "dft", "energy_above_hull_meV_per_atom": 0, "magnetic_order": "none"}, "notes_on_the_results": {"notes": ["The cheapest pair that stays exchanged is As–Ni (2.34 Å), whose exchange takes 2.25 eV.", "The mean distance to the atoms that were nearest to each site goes from 2.34 to 2.48 Å with Ni on As's site (1 As and 3 Ni, which end at 2.14 to 2.72 Å) and from 2.34 to 2.68 Å with As on Ni's site (1 Ni and 3 As, which end at 2.14 to 2.98 Å). Those atoms are each site's nearest before the swap, and needn't be so afterwards. The distances that shorten by 0.4 Å or more, to under 3.6 Å, are 1 As–Ni from 2.63 to 2.18 Å, 2 Ca–Ni from 3.15 to 2.75 Å, 2 As–Ni from 2.87 to 2.31 Å, 1 As–Ni from 4.06 to 3.13 Å and 1 As–Ni from 4.06 to 3.58 Å. In all, 1 As and 1 Ni move by 0.8 to 1.0 Å.", "A learned potential (PET-OMat) finds that As–Ni (2.34 Å) goes back, so DFT started that pair from the undistorted crystal. Also relaxed: As–Ni (4.30 Å), 1.73 eV higher; As–Ni (4.68 Å), 1.89 eV higher; As–Ca (3.15 Å), 2.48 eV higher. Part of that comparison is only on the relaxation's coarser k-points. Ca–Ni (3.21 Å) doesn't count, since on relaxing one of the two atoms goes back to its own site. A further pair was relaxed only with that potential, which puts Ca–Ni (5.17 Å) higher, though it can misrank them."]}, "run_times": {"this_property": ["The learned potential PET-OMat, relaxations of a supercell with an antisite pair, 2 runs (60 atoms, 3 defect positions): 55 to 57 s each on 16 vCPUs (AMD EPYC).", "r²SCAN relaxation in a fixed cell, 8 runs (60 atoms, 16 k-points): from 60 s (6 steps) to 4.6 min (19 steps) on 16 vCPUs (AMD EPYC), summing to 15 min.", "r²SCAN single point, 15 runs (60 atoms): from 79 s (16 k-points, spin-polarised) to 5.3 min (144 k-points) on 16 vCPUs (AMD EPYC), summing to 38 min.", "r²SCAN single point, 2 runs (5 atoms): 7 s (192 k-points) and 13 s (1,728 k-points) on 4 vCPUs (AMD EPYC).", "Together these used 15 vCPU-hours.", "Its runs, timed or not, include those on the perfect crystal."]}}